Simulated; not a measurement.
{"formula": "GaH2P3O10", "space_group": "P2_1/c", "property": "refractive index and optical absorption", "method": {"name": "r²SCAN by independent particles, moved to HSE06's gap, without excitons, local fields, phonons or spin–orbit coupling", "program": "dft", "known_error": "In our tests on 54 crystals with direct gaps over 1.2 eV, it missed the refractive index measured below the gap by 3% on average, while Abbe numbers were about a quarter too high, and absorption near the edge was often only half the measured."}, "notes": ["The onsets share the error of HSE06's gap. In our tests on 19 crystals other than halides to which it gave over 6 eV, HSE06 missed the measured gap, mostly an edge of absorption, by 0.65 eV on average, and was usually too narrow.", "The remaining notes are on the crystal's structure and ground state.", "The gap in r²SCAN is typically 20 to 30% too narrow, by our tests."], "values": {"refractive_index_at_long_wavelengths": 1.57, "electronic_permittivity": 2.47, "refractive_index_at_589_nm": 1.58, "refractive_index_at_589_nm_by_polarisation": {"at 33° from c": 1.57, "along b": 1.58, "at 56° from a": 1.59}, "birefringence_at_long_wavelengths": 0.017, "birefringence_at_589_nm": 0.018, "abbe_number": 86, "onset_of_direct_absorption_at_1_per_μm_eV": 8.02, "onset_above_band_gap_eV": 0.63, "onset_of_direct_absorption_at_10_per_μm_eV": 8.84, "direct_absorption_at_589_nm_per_μm": 0, "efficiency_of_an_ideal_solar_cell_0.5_μm_thick_by_direct_absorption_percent": 0.0}, "structure": {"cell": {"a": 7.316, "b": 8.697, "c": 12.389, "beta": 113.13}, "sites": [["Ga", "4e", 0.2496, 0.0679, 0.2056], ["H", "4e", 0.2505, 0.6802, 0.8882], ["H", "4e", 0.2253, 0.1373, 0.4443], ["P", "4e", 0.1421, 0.1122, 0.793], ["P", "4e", 0.2086, 0.6181, 0.478], ["P", "4e", 0.3546, 0.1081, 0.6359], ["O", "4e", 0.0121, 0.144, 0.0767], ["O", "4e", 0.0766, 0.5776, 0.7511], ["O", "4e", 0.1976, 0.2207, 0.3134], ["O", "4e", 0.205, 0.0817, 0.508], ["O", "4e", 0.2279, 0.039, 0.7062], ["O", "4e", 0.2587, 0.0275, 0.913], ["O", "4e", 0.3, 0.5828, 0.6063], ["O", "4e", 0.3245, 0.7442, 0.9565], ["O", "4e", 0.4009, 0.2258, 0.1689], ["O", "4e", 0.4669, 0.5069, 0.8383]], "relaxed_in": "r²SCAN", "starting_structure": "a measured one from the Crystallography Open Database"}, "ground_state": {"method": "r²SCAN", "program": "dft", "energy_above_hull_meV_per_atom": 0, "magnetic_order": "none"}, "notes_on_the_results": {"notes": ["Every transition is moved up by 1.27 eV, which makes the least direct gap 7.40 eV, as in HSE06. That is also its band gap, to within 0.02 eV.", "The transition across r²SCAN's least direct gap, at Γ, is forbidden or nearly so: its Kane energy 2|p|²/m is under 0.01 eV. The first transition at that point whose mean Kane energy is 1 eV or more lies 1.32 eV higher.", "Direct absorption that is under 1 per μm, but can still matter in a thick piece, begins at the least direct gap of 7.40 eV.", "Some polarisation reaches 1 per μm at 7.87 eV, and at 8.15 eV all of them do, a spread of 0.28 eV. The first polarisation lies at 11° from c and the last nearly perpendicular to the bc plane, 85° apart.", "Up to 14 eV, the mean ε₂, smoothed by 0.1 eV, has a peak of 3.4 at 12.2 eV."]}, "run_times": {"this_property": ["HSE06 single point with band energies (64 atoms, 12 k-points, bands at 7 k-points): 35 s on 32 vCPUs (AMD EPYC).", "r²SCAN single point with independent-particle optics (64 atoms, 24 k-points, 12-point k-mesh for the optics, 357 bands, k·p interpolation between the k-points): 53 s on 16 vCPUs (AMD EPYC).", "r²SCAN single point with independent-particle optics (64 atoms, 24 k-points, 1 k-point for the optics, 118 empty bands): 34 s on 16 vCPUs (AMD EPYC).", "Together these used 42 vCPU-minutes."]}}